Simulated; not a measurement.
{"formula": "K3Cu3Th2S7", "space_group": "Cmcm", "property": "relaxed structure and ground state", "method": {"name": "PBEsol", "program": "VASP 6.6.1", "in_general": "The crystal is relaxed with density functional theory in VASP, a plane-wave PAW code, using PBEsol, a GGA functional, with spin. DFT starts from a learned potential's guess (PET-MAD or PET-OMat) where that lies near the starting structure, and from the starting structure too where the guess goes far. A few collinear magnetic orders are tried wherever a moment survives, and the relaxation keeps the starting symmetry unless such an order lowers it. All this is at 0 K, for perfectly ordered crystals, without zero-point energy, spin–orbit coupling, a Hubbard U or long-range dispersion forces. VASP gives the energies, forces and stresses, and our own optimiser moves the atoms and the cell, with the stress corrected for the finite cutoff.", "caveats": ["Its structure was published in Pbcn, which lies within 0.1 Å of Cmcm, the group used here."]}, "notes": ["Thorium has no stable isotope, so this crystal is radioactive."], "values": {"volume_Å3_per_atom": 22.86, "density_g_per_cm3": 4.83, "formation_energy_eV_per_atom": -1.345, "band_gap_eV": 1.27, "least_direct_gap_eV": 1.27, "magnetic_order": "none"}, "structure": {"cell": {"a": 4.005, "b": 14.057, "c": 24.358}, "sites": [["K", "4c", 0, 0.0692, 0.25], ["K", "8f", 0, 0.4533, 0.5624], ["Cu", "4c", 0, 0.3398, 0.25], ["Cu", "8f", 0, 0.2636, 0.0376], ["Th", "8f", 0, 0.1897, 0.6416], ["S", "4c", 0, 0.7485, 0.25], ["S", "8f", 0, 0.1422, 0.5311], ["S", "8f", 0, 0.1817, 0.12], ["S", "8f", 0, 0.4356, 0.1733]], "relaxed_in": "PBEsol", "starting_structure": "a calculated one from the Materials Project", "before_relaxation": {"space_group": "Cmcm", "cell": {"a": 4.068, "b": 14.262, "c": 24.76}, "sites": [["K", "4c", 0, 0.0692, 0.25], ["K", "8f", 0, 0.4539, 0.5622], ["Cu", "4c", 0, 0.3406, 0.25], ["Cu", "8f", 0, 0.2633, 0.0376], ["Th", "8f", 0, 0.1908, 0.6419], ["S", "4c", 0, 0.7488, 0.25], ["S", "8f", 0, 0.1426, 0.5326], ["S", "8f", 0, 0.1825, 0.12], ["S", "8f", 0, 0.4334, 0.1726]]}}, "measured": ["Measured at an unlisted temperature, in space group Pbcn: a = 4.051 Å, b = 14.023 Å and c = 24.633 Å (Selby et al., Inorganic Chemistry, 2005; COD 4309517). The relaxed volume is 2.0% smaller. The relaxed crystal is more symmetric than the measured one: its cell's shape differs by strains of up to 0.9%, and its atoms are displaced by up to 0.07 Å. The measured crystal has twice as many atoms in its primitive cell."], "notes_on_the_results": {"notes": ["Relaxed K₃Cu₃Th₂S₇: space group Cmcm, 30 atoms in the primitive cell, 22.86 Å³ per atom, 4.83 g/cm³", "Neighbours: K1 has 8 S (2 at 3.22, 4 at 3.32 and 2 at 3.54 Å). K2 has 7 S at 3.10 to 3.41 Å and 1 K at 3.31 Å. Cu1 has 4 S (2 at 2.30 and 2 at 2.38 Å) and 4 Th at 3.34 Å [CuS₄ tetrahedron, angles 108 to 115°]. Cu2 has 4 S (1 at 2.31, 1 at 2.39 and 2 at 2.41 Å), 2 Cu at 2.74 Å and 2 Th at 3.30 Å [CuS₄ tetrahedron, angles 105 to 113°]. Th has 6 S (2 at 2.75, 1 at 2.77 and 3 at 2.78 Å) and 4 Cu (2 at 3.30 and 2 at 3.34 Å) [ThS₆ octahedron, angles 86 to 97°]. S1 has 2 Cu at 2.38 Å (115° apart), 2 Th at 2.78 Å and 2 K at 3.22 Å. S2 has 3 Cu (1 at 2.39 and 2 at 2.41 Å), 1 Th at 2.77 Å and 4 K (2 at 3.32 and 2 at 3.41 Å). S3 has 1 Cu at 2.31 Å, 2 Th at 2.75 Å and 3 K (2 at 3.10 and 1 at 3.54 Å). S4 has 1 Cu at 2.30 Å, 2 Th at 2.78 Å and 3 K (1 at 3.12 and 2 at 3.32 Å). The shortest K–Cu distance is 3.61 Å.", "Formation energy: −1.345 eV per atom, from bcc K (space group Im-3m), fcc Cu (space group Fm-3m), fcc Th (space group Fm-3m) and orthorhombic S₈ (space group Fddd).", "Magnetism: no moments survive from a start with parallel spins.", "Band gap (PBEsol): 1.27 eV, direct, at the zone-boundary point k = (0, 1, 0). Here k is in the reciprocal axes of the conventional cell."]}, "run_times": {"this_calculation": ["The learned potential PET-MAD, first guess at the structure, which DFT may not use (30 atoms): 20 s on 4 vCPUs (AMD EPYC).", "VASP, PBEsol single point, 2 runs (30 atoms): 6.4 min (12 k-points, spin-polarised, light settings) and 9.7 min (40 k-points) on 32 vCPUs (AMD EPYC).", "The learned potential PET-OMat, finite-difference Hessian to precondition DFT's relaxation (30 atoms): 11 s on 4 vCPUs (Intel Xeon).", "VASP, PBEsol relaxation (30 atoms, 12 k-points, 4 steps): 6.7 min on 32 vCPUs (AMD EPYC).", "VASP, PBEsol single point with band energies (30 atoms, 20 k-points, bands at 59 k-points): 14 min on 32 vCPUs (AMD EPYC).", "Together these used 20 vCPU-hours."]}}